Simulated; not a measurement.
{"formula": "AuGeP", "space_group": "C2", "property": "surface energy and band edges", "of": {"face": "(1 1 0)", "terminations": ["P, with Au at 0.25 Å beneath it as cut", "Ge, with Au at 0.81 Å beneath it as cut"]}, "method": {"name": "r²SCAN on a slab, with HSE06 for the band edges that are marked so", "program": "dft", "known_error": "In our tests on ten faces, ionisation energies were on average 0.4 eV off in HSE06 and 0.8 in r²SCAN, and up to 1.1 and 1.7 too low (MgO), and seven faces' affinities 0.3 and 0.4 eV off on average, and up to 0.9 and 1.2; the surface energy is untested."}, "notes": ["The band edges given are the crystal's own.", "Broken Ge–Ge bonds may be left dangling, and a face that rebonds can have a far lower energy and other band edges.", "The surface stress is rough: in our test on one face of a metal, it went from 0.8 to 1.9 N/m with the mesh and the thickness.", "The cut breaks 3.7 Au–Ge (2.50 Å), 3.7 Au–P (2.42 Å) and 3.7 Ge–Ge (2.45 Å) bonds per nm², for the two new faces together.", "The slab's two sides differ, so its energy and stress are their means, and any pair of numbers is in the order of the terminations.", "The slab is bare and stoichiometric. A learned potential (PET-OMat) chose its cut and starting positions, from which r²SCAN relaxed it, with its middle held. A reconstruction may have been missed.", "The values leave out spin–orbit coupling."], "caution": "Some of these results are doubtful; see the notes after them.", "structure": {"cell": {"a": 7.347, "b": 6.091, "c": 6.162, "beta": 119.51}, "sites": [["Au", "4c", 0.2456, 0, 0.2577], ["Ge", "4c", 0.1901, 0.381, 0.0845], ["P", "4c", 0.1723, 0.1295, 0.579]], "relaxed_in": "r²SCAN", "starting_structure": "a guess, made by putting other elements into another crystal's structure, and relaxing or resizing it with learned potentials", "slab": {"atoms": 36, "thickness_A": 26.5, "surface_cell": {"a": 4.77, "b": 6.16, "gamma": 112.3}}}, "values": {"mean_surface_energy_J_per_m2": 1.13, "ionisation_energy_eV": [5.35, 4.64], "electron_affinity_eV": [4.91, 4.2], "ionisation_energy_hse06_eV": [5.49, 4.63], "electron_affinity_hse06_eV": [4.86, 3.99], "work_function_eV": [5.04, 4.33], "mean_tensile_surface_stress_averaged_over_directions_N_per_m": 0.2, "outer_atoms_move_out_from_slab_middle_A": [{"P": 0.11}, {"Ge": -0.48}]}, "ground_state": {"method": "r²SCAN", "program": "dft", "energy_above_hull_meV_per_atom": 35, "magnetic_order": "none"}, "notes_on_the_results": {"notes": ["Relaxing moves Ge atoms by up to 1.6 Å, so the values are of a face that has rearranged, and may no longer end as it was cut.", "The slab has no gap, because its faces have states of their own or charge passes between them. Moments or a larger reconstruction could open a gap and lower the energy.", "HSE06 was run on a mesh that is coarse for a slab with no gap, so its band edges are less sure.", "The remaining notes are on the crystal's structure and ground state.", "The crystal lies 35 meV per atom above another structure of this formula, one from our own calculations in space group Cc.", "In r²SCAN, a gap as narrow as this crystal's is often half the real one, or less."]}, "run_times": {"this_property": ["The learned potential PET-OMat, first guess at the structure, which DFT may not use (6 atoms): 12 s on 4 vCPUs (AMD EPYC).", "The learned potential PET-OMat, screening and relaxations of candidate slabs, 3 runs (at most 128 atoms): from 32 s (1 face) to 3.6 min (13 faces) on 16 vCPUs (AMD EPYC), summing to 5.4 min.", "r²SCAN relaxation in a fixed cell, 8 runs (cell with vacuum): from 16 s (18 atoms, 25 k-points, 7 steps) to 97 s (36 atoms, 48 k-points, 6 steps) on 16 vCPUs (AMD EPYC), summing to 6.2 min.", "r²SCAN single point, 13 runs: from 18 s (24 atoms, 20 k-points, cell with vacuum) to 1.7 min (36 atoms, 108 k-points, cell with vacuum) on 16 vCPUs (AMD EPYC), summing to 11 min.", "r²SCAN single point, 4 runs: from 18 s (18 atoms, 25 k-points, cell with vacuum) to 35 s (30 atoms, 9 k-points, cell with vacuum) on 4 vCPUs, summing to 98 s.", "r²SCAN single point with band energies (42 atoms, 25 k-points, bands at 16 k-points, cell with vacuum): 51 s on 16 vCPUs (AMD EPYC).", "r²SCAN single point with band energies, 2 runs (6 atoms, bands at 1 k-point): 10 s (147 k-points) and 13 s (180 k-points) on 4 vCPUs (Intel Xeon).", "HSE06 single point with band energies (6 atoms, 147 k-points, bands at 9 k-points): 23 s on 16 vCPUs (AMD EPYC).", "HSE06 single point, 3 runs (cell with vacuum): from 52 s (18 atoms, 25 k-points) to 1.7 min (24 atoms, 20 k-points) on 16 vCPUs (AMD EPYC), summing to 3.7 min.", "Together these used 7.4 vCPU-hours.", "These runs were for 4 cuts of its faces together."]}}